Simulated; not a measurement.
{"formula": "Na4LiBr5", "space_group": "R-3m", "property": "electric field gradients and quadrupole couplings", "method": {"name": "r²SCAN+rVV10", "program": "dft", "known_error": "In our tests on 74 crystals, 83 quadrupole couplings of various elements lay typically 10% from the measured ones, and within 25% four times in five, though small ones can be far off."}, "notes": ["The gradients are for atoms at rest. Vzz is the tensor's principal value of largest size. A coupling is the size of eQVzz/h, for the isotope's tabulated quadrupole moment Q (Stone, IAEA, INDC(NDS)-0833, 2021). A site's number counts its element's sites in the structure's order.", "The remaining notes are on the crystal's structure and ground state.", "The gap of a halide in r²SCAN+rVV10 is typically 25 to 35% too narrow, by our tests."], "structure": {"cell": {"a": 4.1, "c": 50.563}, "sites": [["Na", "6c", 0, 0, 0.2009], ["Na", "6c", 0, 0, 0.3974], ["Li", "3a", 0, 0, 0], ["Br", "3b", 0, 0, 0.5], ["Br", "6c", 0, 0, 0.0983], ["Br", "6c", 0, 0, 0.3036]], "relaxed_in": "r²SCAN+rVV10", "starting_structure": "a calculated one from the Alexandria database"}, "values": {"sites": {"Na1": {"Vzz_1e21_V_per_m2": -0.081, "asymmetry": 0.0, "isotope": "23Na", "quadrupole_coupling_size_MHz": 0.203, "highest_NQR_line_MHz": 0.102}, "Na2": {"Vzz_1e21_V_per_m2": -0.064, "asymmetry": 0.0, "isotope": "23Na", "quadrupole_coupling_size_MHz": 0.16, "highest_NQR_line_MHz": 0.08}, "Li": {"Vzz_1e21_V_per_m2": 0.023, "asymmetry": 0.0, "isotope": "7Li", "quadrupole_coupling_size_MHz": 0.022, "highest_NQR_line_MHz": 0.011}, "Br1": {"Vzz_1e21_V_per_m2": 1.37, "asymmetry": 0.0, "Vzz_axis": "along c", "isotope": "79Br", "quadrupole_coupling_size_MHz": 10.2, "highest_NQR_line_MHz": 5.11}, "Br2": {"Vzz_1e21_V_per_m2": 1.39, "asymmetry": 0.0, "Vzz_axis": "along c", "isotope": "79Br", "quadrupole_coupling_size_MHz": 10.4, "highest_NQR_line_MHz": 5.18}, "Br3": {"Vzz_1e21_V_per_m2": -1.88, "asymmetry": 0.0, "Vzz_axis": "along c", "isotope": "79Br", "quadrupole_coupling_size_MHz": 14.0, "highest_NQR_line_MHz": 7.01}}}, "ground_state": {"method": "r²SCAN+rVV10", "program": "dft", "energy_above_hull_meV_per_atom": 7, "magnetic_order": "none"}, "notes_on_the_results": {"notes": ["By Löwdin's projections, Br1's p orbital along the axis of Vzz holds 1.91 electrons, and the two across it 1.92 each on average; Br2's p orbital along the axis of Vzz holds 1.91 electrons, and the two across it 1.92 each on average; Br3's p orbital along the axis of Vzz holds 1.92 electrons, and the two across it 1.91 each on average. These counts move charge from anions to cations, so they compare only between sites with like neighbours, and to about 0.03 electron. In our tests an imbalance of under 0.2 electron followed the gradient poorly."]}, "run_times": {"this_property": ["r²SCAN+rVV10 single point with electric field gradients (10 atoms, 196 k-points): 14 s on 4 vCPUs (Intel Xeon).", "r²SCAN+rVV10 single point (10 atoms, 196 k-points): 16 s on 4 vCPUs (Intel Xeon).", "Together these used 2.0 vCPU-minutes."]}}